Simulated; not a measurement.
{"formula": "Ba2Y2Mn4O11", "space_group": "Cmmm", "property": "lattice thermal conductivity", "of": {"temperature_K": 300}, "method": {"name": "harmonic phonons by finite displacements in r²SCAN+U", "program": "Our DFT code for the forces and phonopy 4.13 for the interpolation, with our own scripts for the force constants and sums", "known_error": "In our tests of r²SCAN, 11 of 136 crystals with a measured structure had an imaginary mode, and in 7 crystals whose lowest mode was at 20i to 73i cm⁻¹, VASP's lay within 9 cm⁻¹ of it."}, "notes": ["Wavevectors q are in the reciprocal axes of the conventional cell. After ≡ comes the shortest equivalent one.", "The remaining notes are on the crystal's structure and ground state.", "In our tests on oxides, the gap in r²SCAN with a U missed measured ones by 0.5 eV on average, and was about as often too wide as too narrow.", "r²SCAN+U can choose the wrong magnetic order, or give one to a crystal that really has none."], "structure": {"cell": {"a": 8.126, "b": 15.202, "c": 3.786}, "sites": [["Ba", "4e", 0.25, 0.25, 0], ["Y", "4g", 0.2735, 0, 0], ["Mn", "4j", 0, 0.1113, 0.5], ["Mn", "4j", 0, 0.3758, 0.5], ["O", "2c", 0.5, 0, 0.5], ["O", "4i", 0, 0.0906, 0], ["O", "4i", 0, 0.3865, 0], ["O", "4j", 0, 0.2516, 0.5], ["O", "8q", 0.2324, 0.0991, 0.5]], "relaxed_in": "r²SCAN+U (U = 1.7 eV on Mn)", "starting_structure": "a calculated one from the Materials Project"}, "values": {"conductivity_W_per_m_K": null}, "ground_state": {"method": "r²SCAN+U", "program": "our DFT code", "energy_above_hull_meV_per_atom": 20, "magnetic_order": "antiferromagnetic"}, "notes_on_the_results": {"notes": ["No conductivity was calculated, since the Boltzmann equation needs every phonon to be real.", "There are imaginary modes at 3 of the 6 wavevectors that were calculated. The lowest calculated mode is 147i cm⁻¹ at q = (1, 0, 1/2) ≡ (0, 1, 1/2). It has 96% of its kinetic energy on O. O moves furthest. So the crystal would distort at 0 K, unless zero-point motion prevents it. Heat can make such a structure stable, which harmonic phonons can't show."]}, "run_times": {"this_property": ["Our DFT code, r²SCAN+U single point, 89 runs (spin-polarised): from 45 s (38 atoms, 48 k-points) to 2.9 min (76 atoms, 24 k-points) on 16 vCPUs, summing to 2.5 h.", "Our DFT code, PBEsol+U single point, 2 runs (38 atoms, 3×3×3 k-mesh, spin-polarised): 26 to 31 s each on 4 vCPUs (AMD EPYC).", "Our DFT code, PBEsol+U single point (38 atoms, 96 k-points, spin-polarised): 26 s on 16 vCPUs (AMD EPYC).", "Our DFT code, PBEsol+U search for the lowest filling of the orbitals (38 atoms, 9 k-points, spin-polarised, light settings): 17 s on 4 vCPUs (AMD EPYC).", "Our DFT code, PBEsol+U relaxation (38 atoms, 3×3×3 k-mesh, spin-polarised, 5 steps): 21 s on 16 vCPUs (AMD EPYC).", "Our DFT code, PBEsol+U single point with band energies, 3 runs (38 atoms, 96 k-points, spin-polarised): from 26 s (bands at 11 k-points) to 47 s (bands at 60 k-points) on 16 vCPUs (AMD EPYC), summing to 2.0 min.", "Our DFT code, PBEsol+U DFPT permittivity and Born charges with their ground state (38 atoms, 32 k-points, further k-points of its own for the field's response, spin-polarised): 5.0 min on 16 vCPUs (AMD EPYC).", "phonopy, phonon spectrum and thermal properties from given force constants (19 atoms): 7 s on 4 vCPUs (AMD EPYC).", "phonopy, phonon density of states from given force constants (19 atoms): 4 s on 4 vCPUs (AMD EPYC).", "Together these used 42 vCPU-hours."]}}